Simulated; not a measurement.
{"formula": "NaCeVO5", "space_group": "C2/c", "property": "relaxed structure and formation energy", "method": {"name": "r²SCAN", "program": "dft", "known_error": "On oxides and halides in our tests, it missed measured formation enthalpies by 0.07 eV per atom and volumes by 1% on average. Its competing phases and elements may have used any of our builds. Put on one zero, their energies agreed within 0.13 meV per atom in nine of ten, but about one magnetic run in fifty ended in another state."}, "notes": ["A learned potential took the relaxation's first steps, and DFT finished it. No distortion of lower symmetry was looked for, except any that an order of spins or orbitals brings, so the crystal may be unstable against one.", "The hull is built from a list of measured and predicted phases of these elements, in the same method. Most of those were relaxed by a learned potential and then loosely by DFT, which in a few left the potential's cell as it was.", "In our tests the cohesive energies of 22 transition metals missed by 0.4 eV per atom on average, and a compound carries its elements' errors in proportion.", "A label such as O1 counts that element's sites, in the structure's order.", "The formation energy is relative to bcc Na, fcc Ce, bcc V and O₂ molecules.", "Our list of phases has no other structure of this formula, so none was compared.", "In our tests on thirteen oxides of pentavalent V, the gap in r²SCAN was from 13% narrower than the measured one to 30% wider, and more often wider."], "caution": "Some of these results are doubtful; see the notes after them.", "structure": {"cell": {"a": 7.279, "b": 9.37, "c": 7.815, "beta": 112.38}, "sites": [["Na", "4e", 0, 0.3334, 0.25], ["Ce", "4a", 0, 0, 0], ["V", "4e", 0, 0.6725, 0.25], ["O", "4e", 0, 0.0861, 0.25], ["O", "8f", 0.11, 0.2204, 0.638], ["O", "8f", 0.1694, 0.4375, 0.9054]], "relaxed_in": "r²SCAN", "before_relaxation": {"source": "a calculated one from the Alexandria database", "space_group": "C2/c", "cell": {"a": 8.036, "b": 9.331, "c": 7.996, "beta": 115.71}, "sites": [["Na", "4e", 0, 0.3236, 0.25], ["Ce", "4a", 0, 0, 0], ["V", "4e", 0, 0.6546, 0.25], ["O", "4e", 0, 0.0769, 0.25], ["O", "8f", 0.0469, 0.2384, 0.5957], ["O", "8f", 0.1835, 0.4607, 0.8712]]}}, "values": {"formation_energy_eV_per_atom": -2.891, "energy_above_hull_meV_per_atom": 66, "cohesive_energy_eV_per_atom": 5.88, "band_gap_eV": 2.36, "gap_is_direct": true, "least_direct_gap_eV": 2.36, "density_g_per_cm3": 3.96, "volume_Å3_per_atom": 15.4, "magnetic_order": "none", "dimensions_of_bonding": 3, "is_polar": false, "nearest_neighbours_Å": {"V–O": 1.71, "Ce–O": 2.11, "Na–O": 2.32}, "neighbours": {"Na": "7 O (5 at 2.32 to 2.68 and 2 at 3.02 Å) [2 more O at 3.50 Å]", "Ce": "6 O (2 at 2.11, 2 at 2.31 and 2 at 2.33 Å) [CeO₆ octahedron, uneven bonds, angles 87 to 93°]", "V": "4 O (2 at 1.71 and 2 at 1.72 Å) [VO₄ tetrahedron]", "O1": "2 Ce at 2.11 Å and 1 Na at 2.32 Å", "O2": "1 V at 1.72 Å, 1 Ce at 2.33 Å and 2 Na at 2.68 and 3.02 Å", "O3": "1 V at 1.71 Å, 1 Ce at 2.31 Å and 1 Na at 2.54 Å"}, "shortest_distances_of_other_pairs_Å": {"Na–V": 3.18, "Ce–V": 3.64, "Na–Ce": 3.68, "Ce–Ce": 3.91}, "lowest_mixture_of_other_formulas": [{"formula": "NaVO3", "space_group": "C2/c", "share_of_atoms": 0.625, "formation_energy_eV_per_atom": -2.502, "structure_is_from": "the Materials Project"}, {"formula": "CeO2", "space_group": "Fm-3m", "share_of_atoms": 0.375, "formation_energy_eV_per_atom": -3.718, "structure_is_from": "the Materials Project"}], "energy_above_that_mixture_meV_per_atom": 66}, "notes_on_the_results": {"notes": ["The crystal's relaxation moved far from the starting structure.", "Through its 7 O, Na shares edges with 2 Na, 4 Ce and 1 V, and corners with 4 V. Through its 6 O, Ce shares edges with 4 Na, and corners with 2 Ce (Ce–O–Ce 135°) and 4 V. Through its 4 O, V shares an edge with 1 Na, and corners with 4 Na and 4 Ce.", "No moments survive from a start with parallel spins.", "The band gap is direct, at the zone-boundary point k = (0, 1, 0). The valence bands are as high at a point near k = (0.57, 0, 0.03), to within 0.01 eV. Here k is in the reciprocal axes of the conventional cell."]}, "run_times": {"relaxation_and_ground_state": ["The learned potential PET-OMat, first guess at the structure, which DFT may not use (16 atoms): 9 s on 4 vCPUs (AMD EPYC).", "r²SCAN single point (16 atoms, 36 k-points, spin-polarised): 24 s on 4 vCPUs (Intel Xeon).", "r²SCAN single point (16 atoms, 160 k-points): 13 s on 16 vCPUs (Intel Xeon).", "r²SCAN relaxation, 2 runs (16 atoms): 6 s (45 k-points, 2 steps) and 25 s (36 k-points, 10 steps) on 16 vCPUs (Intel Xeon).", "r²SCAN single point with band energies (16 atoms, 45 k-points, bands at 107 k-points): 17 s on 16 vCPUs (Intel Xeon).", "r²SCAN single point with band energies, 2 runs (16 atoms, 45 k-points): 20 s (bands at 34 k-points) and 26 s (bands at 15 k-points) on 4 vCPUs (Intel Xeon).", "Together these used 22 vCPU-minutes."]}}